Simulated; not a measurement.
{"reaction": "[Ga(H₂O)₆]³⁺ + C₆H₁₅NO₃ ⇌ [Ga(C₆H₁₅NO₃)(H₂O)₅]³⁺ + H₂O", "what": "Binding of C₆H₁₅NO₃, to give Ga(III) with 1 × triethanolamine, at a net charge of +3", "ligand": {"name": "triethanolamine", "as_a_neutral_molecule": "C₆H₁₅NO₃", "SMILES_without_its_movable_protons,_and_with_its_donors_numbered": "[N:1](CC[O-:2])(CC[O-:3])CC[O-:4]"}, "about": "An equilibrium in water at 25 °C and infinite dilution, of the sort that decides what wet etches, cleans and polishes dissolve and keep in solution. A complex here has one central atom, and is given in its lowest form found, with whatever number of bound waters that has. Ions and ligands are crossed to fill series, so many of these species would really precipitate, polymerise or react further, or form too slowly to be seen, and none of that is considered.", "series": ["Binding of C₆H₁₅NO₃, to give M(III) with 1 × triethanolamine, at a net charge of +3", "Binding of L, with a charge of 0, to give Ga(III) with 1 × L, at a net charge of +3", "Binding of C₆H₁₅NO₃, to give Ga(III) with n × triethanolamine, at a net charge of +3"], "method": {"solvent": "There are two models of the water, both inside a continuum. The fuller one gives each solute 12 explicit outer waters, beyond any that are bound to its centre. The other has no outer waters. The continuum has no hydrogen bonds, and hydrates small or highly charged ions too weakly, so without outer waters a reaction that neutralises charge is often too favourable by many powers of ten.", "structures": "The learned potential OrbMol-v2, with a cheap continuum and corrections from DFT, searched the number of bound waters, the donors, the protons' places, the shape and the conformation. The lowest forms were then relaxed in B3LYP-D4 by PySCF, in C-PCM water with SMD's radii, with def2-SVP on H to F, def2-TZVP on heavier atoms (less the main groups' f functions), and diffuse functions on N, chalcogens and halogens. They were ranked by their free energy in ωB97M-V, the main method, less 8 kJ/mol for each bound water, which is our estimate of its gain from outer waters. The lowest was given outer waters, as were any close second and any likely form with one or two more bound waters, which may last only among outer ones. The lowest of those was then taken, by that method and the potential's vibrations, or by DFT's own where those were in doubt. It's used in every method. The model with no outer waters uses the form from which that cluster was begun, which needn't be its own lowest. Except under its clusters, a species is described below as it is with no outer waters.", "outer_waters": "The learned potential searched about 250 arrangements of the outer waters on that form, and B3LYP-D4 relaxed the whole of the likeliest cluster in which the solute keeps its protons and ligands. Its vibrations are from one-sided differences of DFT's forces, less the potential's estimate of their anharmonic error. A solute X has the chemical potential of X(H₂O)₁₂, less that of (H₂O)₁₂ at a twelfth of the liquid's concentration. One minimum so stands for the liquid's many arrangements. Bound waters may come off as it relaxes, which leaves more than 12 outer ones, and those further ones are subtracted at water's own chemical potential. The solute's conformation isn't searched again among the waters, so it may keep an inner hydrogen bond that they would really open. A free ligand, or an ion with only water's ligands, usually has the mean of two or three independent searches. Any CCSD(T) value with outer waters is ωB97M-V's, plus what CCSD(T) changes in the reaction without them, in which each proton is for this counted as H₃O⁺ less H₂O. There is none if a species has another form among the waters.", "free_energies": "All methods share the terms for nuclear motion: a rigid rotor with B3LYP-D4's unscaled harmonic vibrations, from differences of its forces, with Grimme's free-rotor entropy for modes under about 100 cm⁻¹. Small imaginary wavenumbers, which waters' nearly free turns often give, count as real. The terms include the spin's multiplicity and the symmetry number, which for a complex and its clusters is that of its donors on the nearest ideal polyhedron, halved if it's chiral and its ligand isn't. A linear complex has the whole molecule's, if that is larger. Other forms, conformers and orbital degeneracy aren't counted. Solutes are at 1 mol/L, and water is the pure liquid.", "energies": "Final energies are single points by PySCF, in the def2-TZVPD basis with density fitting, in SMD's continuum of water at 25 °C, with SMD18's radii for Br and I and at least 2 Å for each metal. Elements past Kr have def2's scalar-relativistic core potentials, and there is no other relativity, no spin–orbit coupling and no counterpoise correction. The second continuum is C-PCM, with 1.2 times the van der Waals radii (1.32 Å for H, and at least 2.4 Å for metals) and no surface tensions. The values in a vacuum are on the same structures. There most ions with two or more negative charges don't bind their last electrons, which only the basis holds in.", "water": "With outer waters, a water molecule's chemical potential is the step from (H₂O)₁₂ to (H₂O)₁₃, by the means of about 16 searches of each. Without them, it's that of one molecule in the continuum, at 55.34 mol/L.", "properties": "Charges, spins and Wiberg's bond orders are of ωB97M-V's orbitals in SMD, in intrinsic atomic orbitals that are built on the free atoms' Hartree–Fock orbitals. The frontier levels are that calculation's too, where the lowest empty one is often a diffuse state, and the dipole is about the centre of mass.", "tests": "Of 464 species that were searched again with twice the starts, 13 came out over 14 kJ/mol lower with outer waters, which is 2.5 powers of ten in a constant, and 13 as much higher. The largest fall was 25 kJ/mol. Of 925 searches of outer waters on ions that had several, 1 ended over 25 kJ/mol above their middle one, or the lower of two. Such a stray is left out, but wouldn't be noticed in a complex with a ligand, which nearly always has only one. In 189 reactions with no outer waters, ωB97M-V/def2-QZVPPD was 2.9 kJ/mol from the main method on average (4.2% of their free energies' mean size). In 189 reactions with no outer waters, ωB97M-V by Psi4 was 0.9 kJ/mol from the main method on average (1.3% of their free energies' mean size).", "runs": "The runs below include those on rival forms, whose warnings needn't apply to the forms that are used."}, "results": [{"model": "with 12 outer waters", "equation": "[Ga(H₂O)₆]³⁺ + C₆H₁₅NO₃ ⇌ [Ga(C₆H₁₅NO₃)(H₂O)₅]³⁺ + H₂O", "known_error": "Against 553 binding constants that were measured, or follow from measured constants, ωB97M-V's values with 12 outer waters were 2.5 powers of ten off on average (50% of their mean size), with a mean error of +1.8. The other methods' average misses were: PBE0-D3(BJ) 3.3, r²SCAN-D4 2.9, CCSD(T) 2.5 (on 131). Between like-charged cases that differ only in the ion or the ligand, the 2741 changes were off by 67% of their measured mean size, and 92% of the 1754 of a power of ten or more had the right sign. Within one oxidation state, the 2708 changes were off by 67% of their measured mean size, and 92% of the 1736 of a power of ten or more had the right sign. The check of ωB97M-V, whose marks were 2 powers of ten, 50% and 85%, was missed. For the 80 with a ligand that we class, like this one, as binding by three or more donors, the mean error was +6.2, with a standard deviation of 4.0. For the 7 with this ion, the mean error was +3.3, with a standard deviation of 3.2. For the 4 with this ligand, the mean error was +5.7. Too few have this case's charges to give an error for those.", "scatter": "Independent searches of one solute's outer waters scatter by about 6 kJ/mol, which here is a standard deviation of about 1.3 in the value.", "log₁₀ K of binding": {"ωB97M-V": 6.1, "PBE0-D3(BJ)": 6.6, "r²SCAN-D4": 6.7}, "agreement": "The 3 methods agree in sign, and span 0.6, or 10% of ωB97M-V's value. They share the structures and the model of the water, whose errors aren't in that spread."}, {"model": "with no outer waters", "equation": "[Ga(H₂O)₆]³⁺ + C₆H₁₅NO₃ ⇌ [Ga(C₆H₁₅NO₃)(H₂O)₅]³⁺ + H₂O", "known_error": "Against 553 binding constants that were measured, or follow from measured constants, ωB97M-V's values with no outer waters were 9.3 powers of ten off on average (185% of their mean size), with a mean error of +9.3. The other methods' average misses were: PBE0-D3(BJ) 10.0, r²SCAN-D4 10.1, LC-ωPBE-D3(BJ) 10.4, CCSD(T) 9.1 (on 188). Between like-charged cases that differ only in the ion or the ligand, the 2741 changes were off by 121% of their measured mean size, and 93% of the 1754 of a power of ten or more had the right sign. Within one oxidation state, the 2708 changes were off by 120% of their measured mean size, and 93% of the 1736 of a power of ten or more had the right sign. The check of ωB97M-V, whose marks were 2 powers of ten, 50% and 85%, was missed. For the 80 with a ligand that we class, like this one, as binding by three or more donors, the mean error was +16.8, with a standard deviation of 9.9. For the 7 with this ion, the mean error was +16.2, with a standard deviation of 8.6. For the 4 with this ligand, the mean error was +8.6. Too few have this case's charges to give an error for those.", "log₁₀ K of binding": {"ωB97M-V": 12.7, "PBE0-D3(BJ)": 13.7, "r²SCAN-D4": 13.7, "LC-ωPBE-D3(BJ)": 13.7}, "agreement": "The 4 methods agree in sign, and span 1.0, or 8% of ωB97M-V's value. They share the structures and the model of the water, whose errors aren't in that spread.", "in_another_continuum": {"ωB97M-V in C-PCM": 15.8}}], "free_energy's_parts_kJ_per_mol": {"ωB97M-V energy in a vacuum": -498.8, "ωB97M-V SMD solvation": 389.9, "B3LYP-D4 nuclear motion, with spin and symmetry": 36.2, "total with no outer waters": -72.7, "ωB97M-V change to the model with outer waters": 38.0, "total with 12 outer waters": -34.7}, "species": [{"species": "[Ga(H₂O)₆]³⁺", "spin": "singlet", "coordination_number": 6, "shape": "octahedral", "bonds_to_the_centre": [{"donor": "H₂O", "B3LYP-D4_lengths_Å": [1.991, 1.992, 1.993, 1.997, 1.997, 1.997], "ωB97M-V_bond_orders": [0.4, 0.4, 0.4, 0.41, 0.41, 0.41]}], "ωB97M-V_charges_e": {"Ga": 1.45, "H₂O, on average": 0.26}, "most_positive_proton": {"on": "O", "ωB97M-V_charge_e": 0.459, "B3LYP-D4_bond_length_Å": 0.974}, "ωB97M-V_levels_eV": {"highest filled": -13.334, "lowest empty": 0.024}, "ωB97M-V_dipole_D": 5.44, "ωB97M-V_SMD_solvation_energy_kJ_per_mol": -2002.0, "B3LYP-D4_zero_point_energy_kJ_per_mol": 399.4, "symmetry_number": 24, "searched": {"relaxations by the learned potential": 264, "constitutions ranked by DFT": 7, "forms that DFT began to relax": 4}, "its_clusters_with_outer_waters": [{"hydrogen_bonds_given_to_the_outer_waters": 12, "hydrogen_bonds_taken_from_them": 1, "ωB97M-V_charge_on_them_e": 1.03, "B3LYP-D4_bonds_to_the_centre_Å": {"H₂O": [1.981, 1.985, 1.989, 1.994, 2.031, 2.034]}, "ωB97M-V_chemical_potential_less_that_with_no_outer_waters_kJ_per_mol": -91.6}, {"hydrogen_bonds_given_to_the_outer_waters": 12, "hydrogen_bonds_taken_from_them": 2, "ωB97M-V_charge_on_them_e": 1.04, "B3LYP-D4_bonds_to_the_centre_Å": {"H₂O": [1.981, 1.982, 1.991, 1.997, 2.013, 2.026]}, "ωB97M-V_chemical_potential_less_that_with_no_outer_waters_kJ_per_mol": -92.7}, {"hydrogen_bonds_given_to_the_outer_waters": 12, "hydrogen_bonds_taken_from_them": 1, "ωB97M-V_charge_on_them_e": 1.04, "B3LYP-D4_bonds_to_the_centre_Å": {"H₂O": [1.988, 1.988, 1.991, 1.993, 2.008, 2.031]}, "ωB97M-V_chemical_potential_less_that_with_no_outer_waters_kJ_per_mol": -103.5}]}, {"species": "C₆H₁₅NO₃", "spin": "singlet", "the_ligands'_movable_protons_are_on": {"alcohol O": 3}, "most_positive_proton": {"on": "O", "ωB97M-V_charge_e": 0.411, "B3LYP-D4_bond_length_Å": 0.968}, "ωB97M-V_most_negative_donor's_charge_e": -0.67, "ωB97M-V_levels_eV": {"highest filled": -8.46, "lowest empty": 1.077}, "ωB97M-V_dipole_D": 6.07, "ωB97M-V_SMD_solvation_energy_kJ_per_mol": -57.6, "B3LYP-D4_zero_point_energy_kJ_per_mol": 579.6, "symmetry_number": 1, "searched": {"relaxations by the learned potential": 220, "constitutions ranked by DFT": 2, "forms that DFT began to relax": 4}, "its_clusters_with_outer_waters": [{"hydrogen_bonds_given_to_the_outer_waters": 1, "hydrogen_bonds_taken_from_them": 5, "ωB97M-V_charge_on_them_e": -0.24, "ωB97M-V_chemical_potential_less_that_with_no_outer_waters_kJ_per_mol": 10.8}, {"hydrogen_bonds_given_to_the_outer_waters": 1, "hydrogen_bonds_taken_from_them": 5, "ωB97M-V_charge_on_them_e": -0.21, "ωB97M-V_chemical_potential_less_that_with_no_outer_waters_kJ_per_mol": 9.1}, {"hydrogen_bonds_given_to_the_outer_waters": 1, "hydrogen_bonds_taken_from_them": 5, "ωB97M-V_charge_on_them_e": -0.22, "ωB97M-V_chemical_potential_less_that_with_no_outer_waters_kJ_per_mol": 4.8}]}, {"species": "[Ga(C₆H₁₅NO₃)(H₂O)₅]³⁺", "spin": "singlet", "coordination_number": 6, "shape": "octahedral", "opposite_each_other": ["H₂O and H₂O", "H₂O and H₂O", "H₂O and alcohol O of C₆H₁₅NO₃"], "bonds_to_the_centre": [{"donor": "alcohol O of C₆H₁₅NO₃", "B3LYP-D4_lengths_Å": [1.85], "ωB97M-V_bond_orders": [0.63]}, {"donor": "H₂O", "B3LYP-D4_lengths_Å": [2.002, 2.019, 2.049, 2.052, 2.059], "ωB97M-V_bond_orders": [0.4, 0.39, 0.36, 0.37, 0.35]}], "ωB97M-V_charges_e": {"Ga": 1.35, "C₆H₁₅NO₃": 0.63, "H₂O, on average": 0.2}, "the_ligands'_movable_protons_are_on": {"amine N": 1, "alcohol O": 2}, "most_positive_proton": {"on": "O", "ωB97M-V_charge_e": 0.45, "B3LYP-D4_bond_length_Å": 0.974}, "ωB97M-V_levels_eV": {"highest filled": -10.301, "lowest empty": 0.302}, "ωB97M-V_dipole_D": 5.53, "ωB97M-V_SMD_solvation_energy_kJ_per_mol": -1638.8, "B3LYP-D4_zero_point_energy_kJ_per_mol": 929.8, "symmetry_number": 4, "searched": {"relaxations by the learned potential": 264, "constitutions ranked by DFT": 23, "forms that DFT began to relax": 9}, "other_forms": [{"form": "[Ga(C₆H₁₆NO₃)(OH)(H₂O)₄]³⁺", "spin": "singlet", "shape": "octahedral", "donors": {"alcohol OH of C₆H₁₆NO₃": 1, "H₂O": 4, "OH": 1}, "the_ligands'_movable_protons_are_on": {"amine N": 1, "alcohol O": 2, "alcohol O, bound to the centre": 1}, "free_energy_above_it_with_no_outer_waters_kJ_per_mol": {"ωB97M-V": 10.2, "PBE0-D3(BJ)": 12.6, "r²SCAN-D4": 13.2, "LC-ωPBE-D3(BJ)": 13.0}}], "B3LYP-D4_harmonic_wavenumbers_cm⁻¹": "26 50 68 77 92 100 109 118 145 150 157 167 178 180 188 193 203 218 220 230 249 261 266 289 314 330 348 364 368 376 392 395 400 413 432 457 484 489 494 514 531 542 615 686 691 710 731 752 768 848 864 898 905 929 953 1001 1012 1027 1045 1071 1080 1088 1104 1121 1141 1212 1216 1256 1266 1282 1324 1364 1368 1374 1379 1382 1398 1407 1414 1425 1446 1447 1451 1453 1466 1473 1479 1570 1590 1602 1638 1639 3014 3059 3062 3070 3082 3088 3098 3099 3106 3140 3145 3163 3166 3172 3403 3719 3724 3727 3764 3770 3771 3776 3791 3797 3797", "B3LYP-D4_atoms_Å": "Ga 0.000 0.000 0.000; N -1.519 -3.631 0.283; C -3.013 -3.630 0.473; C -3.444 -2.949 1.761; O -3.444 -1.520 1.653; C -1.129 -3.658 -1.175; C -0.924 -2.231 -1.658; O 0.071 -1.639 -0.856; C -0.844 -4.708 1.089; C 0.605 -4.376 1.401; O 0.735 -3.253 2.277; H -3.336 -4.679 0.455; H -3.458 -3.112 -0.386; H -4.455 -3.296 2.017; H -2.778 -3.207 2.597; H -0.189 -4.216 -1.260; H -1.910 -4.193 -1.731; H -0.613 -2.273 -2.717; H -1.877 -1.676 -1.618; H -1.404 -4.831 2.025; H -0.917 -5.641 0.514; H 1.065 -5.266 1.857; H 1.170 -4.127 0.494; O 2.041 0.091 -0.148; O 0.127 1.870 0.834; O -1.985 0.143 0.223; O 0.193 -0.700 1.884; O -0.114 1.107 -1.733; H -4.301 -1.236 1.296; H -1.157 -2.731 0.636; H 0.394 -3.483 3.157; H 2.439 -0.766 -0.381; H 2.521 0.413 0.635; H 0.699 2.504 0.367; H 0.392 1.901 1.770; H -2.446 -0.566 0.768; H -2.304 1.000 0.550; H 0.406 -1.679 1.970; H -0.584 -0.543 2.447; H -0.918 1.642 -1.849; H -0.038 0.558 -2.533", "forms_compared_with_outer_waters": {"about": "Each is from its own search, and as DFT left it. Their free energies are by ωB97M-V and the learned potential's vibrations, and are unsure by about 10 kJ/mol. ", "forms": [{"form": "[Ga(C₆H₁₅NO₃)(H₂O)₅]³⁺", "spin": "singlet", "shape": "octahedral", "donors": {"alcohol O of C₆H₁₅NO₃": 1, "H₂O": 5}, "the_ligands'_movable_protons_are_on": {"amine N": 1, "alcohol O": 2}, "free_energy_kJ_per_mol": 0}, {"form": "[Ga(C₆H₁₆NO₃)(OH)(H₂O)₄]³⁺", "spin": "singlet", "shape": "octahedral", "donors": {"alcohol OH of C₆H₁₆NO₃": 1, "H₂O": 4, "OH": 1}, "the_ligands'_movable_protons_are_on": {"amine N": 1, "alcohol O": 2, "alcohol O, bound to the centre": 1}, "free_energy_kJ_per_mol": 25}]}, "its_clusters_with_outer_waters": [{"hydrogen_bonds_given_to_the_outer_waters": 10, "hydrogen_bonds_taken_from_them": 5, "ωB97M-V_charge_on_them_e": 0.59, "B3LYP-D4_bonds_to_the_centre_Å": {"alcohol O of C₆H₁₅NO₃": [1.891], "H₂O": [1.982, 2.016, 2.021, 2.055, 2.066]}, "ωB97M-V_chemical_potential_less_that_with_no_outer_waters_kJ_per_mol": -58.8}], "the_first_cluster's_B3LYP-D4_atoms_Å": "Ga 0.000 0.000 0.000; N -2.113 -3.085 1.563; C -3.551 -2.666 1.717; C -3.790 -1.701 2.866; O -3.267 -0.399 2.606; C -1.828 -3.626 0.182; C -1.357 -2.495 -0.720; O -0.256 -1.870 -0.108; C -1.665 -4.022 2.649; C -0.160 -3.968 2.848; O 0.285 -2.661 3.202; H -4.133 -3.586 1.863; H -3.858 -2.202 0.771; H -4.878 -1.639 3.023; H -3.343 -2.066 3.802; H -1.035 -4.375 0.279; H -2.737 -4.117 -0.188; H -1.088 -2.937 -1.696; H -2.180 -1.783 -0.900; H -2.173 -3.733 3.575; H -1.992 -5.033 2.372; H 0.101 -4.693 3.635; H 0.380 -4.251 1.935; O 1.923 -0.229 -0.579; O 0.486 1.977 0.285; O -1.894 0.377 0.444; O 0.490 -0.239 1.993; O -0.485 0.416 -1.912; H -3.989 0.209 2.282; H -1.521 -2.240 1.640; H -0.108 -2.390 4.073; H 2.251 -1.151 -0.354; H 2.558 0.434 -0.212; H -0.042 2.463 0.986; H 1.446 2.082 0.519; H -2.290 -0.038 1.251; H -2.291 1.292 0.373; H 0.417 -1.185 2.286; H -0.108 0.263 2.618; H -1.150 1.143 -2.027; H 0.292 0.698 -2.476; O -1.206 0.999 3.634; H -1.041 0.925 4.586; H -2.019 0.469 3.440; O -2.001 2.666 -2.247; H -1.183 3.214 -2.309; H -2.495 2.818 -3.067; O -3.010 2.773 0.290; H -2.727 2.925 -0.642; H -2.348 3.204 0.873; O -5.012 1.316 1.563; H -5.497 1.883 2.183; H -4.394 1.918 1.088; O -0.975 3.231 2.098; H -0.592 3.999 2.548; H -1.101 2.531 2.785; O 2.276 -2.766 0.051; H 2.556 -2.762 0.997; H 1.287 -2.676 0.063; O 1.460 1.466 -3.411; H 1.316 2.354 -3.012; H 2.348 1.200 -3.127; O 3.134 1.825 0.675; H 3.337 1.411 1.550; H 3.863 2.421 0.449; O 3.029 -2.587 2.745; H 2.096 -2.635 3.049; H 3.245 -1.635 2.829; O 3.091 0.272 2.877; H 3.109 0.639 3.774; H 2.137 0.161 2.656; O -0.909 -1.920 5.503; H -0.355 -1.460 6.153; H -1.605 -1.282 5.275; O 0.529 3.645 -1.994; H 0.560 3.179 -1.130; H 0.850 4.545 -1.830"}], "run_times": ["a search by a learned potential (OrbMol-v2, with a cheap continuum), with single points by B3LYP-D4 in C-PCM water in PySCF, 2 runs (3 to 22 atoms): 18 to 231 s each on 8 vCPUs (AMD EPYC).", "relaxation of the likeliest forms by B3LYP-D4 in C-PCM water, in PySCF, 2 runs (19 to 25 atoms): 254 to 287 s each on 8 vCPUs (AMD EPYC).", "a search by a learned potential (OrbMol-v2, with a cheap continuum), with single points and forces by B3LYP-D4 in C-PCM water in PySCF (22 atoms): 124 s on 8 vCPUs (Intel Xeon).", "relaxation of the likeliest forms by B3LYP-D4 in C-PCM water, in PySCF (3 atoms): 17 s on 4 vCPUs (AMD EPYC).", "vibrations by B3LYP-D4 in C-PCM water, in PySCF (3 atoms): 5 s on 4 vCPUs (AMD EPYC).", "def2-TZVPD single points in PySCF, in four functionals in SMD water, and in ωB97M-V also in C-PCM and a vacuum, 7 runs (3 to 25 atoms): 11 to 712 s each on 4 vCPUs (AMD EPYC, Intel Xeon).", "vibrations by B3LYP-D4 in C-PCM water, in PySCF, 2 runs (19 to 25 atoms): 291 to 530 s each on 16 vCPUs (AMD EPYC, Intel Xeon).", "a search of outer waters by a learned potential (OrbMol-v2, with a cheap continuum), 8 runs (55 to 77 atoms): 715 to 1,669 s each on 32 vCPUs (AMD EPYC, Intel Xeon).", "relaxation with outer waters by B3LYP-D4 in C-PCM water, in PySCF, 6 runs (55 to 61 atoms): 635 to 1,029 s each on 16 vCPUs (AMD EPYC, Intel Xeon).", "vibrations with outer waters by B3LYP-D4 in C-PCM water, in PySCF, 21 runs (55 to 77 atoms): 1,542 to 5,390 s each on 32 vCPUs (AMD EPYC, Intel Xeon).", "def2-TZVPD single points in PySCF, in three functionals in SMD water, 3 runs (55 atoms): 912 to 1,044 s each on 16 vCPUs (AMD EPYC).", "a search by a learned potential (OrbMol-v2, with a cheap continuum), with single points by B3LYP-D4 in C-PCM water in PySCF (25 atoms): 174 s on 16 vCPUs (AMD EPYC).", "def2-TZVPD single points in PySCF, in three functionals in SMD water, 3 runs (61 atoms): 753 to 836 s each on 32 vCPUs (AMD EPYC, Intel Xeon).", "a search by a learned potential (OrbMol-v2, with a cheap continuum), with single points and forces by B3LYP-D4 in C-PCM water in PySCF (44 atoms): 1,495 s on 16 vCPUs (AMD EPYC).", "relaxation of the likeliest forms by B3LYP-D4 in C-PCM water, in PySCF (41 atoms): 1,859 s on 16 vCPUs (AMD EPYC).", "def2-TZVPD single points in PySCF, in four functionals in SMD water, and in ωB97M-V also in C-PCM and a vacuum, 3 runs (41 atoms): 1,701 to 2,999 s each on 8 vCPUs (AMD EPYC).", "vibrations by B3LYP-D4 in C-PCM water, in PySCF, 2 runs (41 atoms): 1,950 to 2,106 s each on 32 vCPUs (AMD EPYC).", "relaxation with outer waters by B3LYP-D4 in C-PCM water, in PySCF, 2 runs (77 atoms): 1,656 to 2,448 s each on 32 vCPUs (AMD EPYC, Intel Xeon).", "def2-TZVPD single points in PySCF, in three functionals in SMD water, 2 runs (77 atoms): 1,319 to 1,591 s each on 60 vCPUs (AMD EPYC, Intel Xeon)."]}